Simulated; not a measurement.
{"formula": "KCdPu2Br8", "space_group": "P2/m", "property": "magnetic ground state among collinear orders", "method": {"name": "r²SCAN+rVV10", "program": "dft", "known_error": "On compounds of Ce, Yb and the actinides in our tests, it told rightly whether a magnet has a net moment or is an antiferromagnet in 29 of 41, and gave moments to 30 of 43 that have no magnetic order."}, "notes": ["The moments are spins alone, and a site's is that within a sphere whose radius is about 0.4 of its atom's shortest bond.", "The values with spin–orbit coupling rest on a further run, with no atom moved and the spins started along c. All the others leave it out. A small change in an actinide's spin doesn't show that the coupling matters little.", "The polarisation is averaged over about 0.1 eV.", "A partly filled 5f shell has several states in r²SCAN, and a calculation can end in one that is up to 0.1 eV per atom above the lowest, with another gap and another ranking of the magnetic orders. In our tests, r²SCAN's volumes for metals with moments on plutonium ran from 6% too small to 10% too large. In our tests, r²SCAN put plutonium's dihalides, Pu₂Cl₅ and Pu₂Br₅ 50 to 150 meV per atom below mixtures of the metal and the trihalide. That is doubtful, since a study of the phase diagram of Pu and PuCl₃ found no lower chloride (Los Alamos report LADC-5728).", "The moments on plutonium are the spins alone, without the orbital moment, which opposes the spin and is usually as large or larger. The real moments on plutonium, and their order, may be quite different, and in many such metals they vanish. With five 5f electrons plutonium's real moment is about 1 μB at most, and with six it is zero, so a larger spin here doesn't mean a larger real moment.", "Without a U, r²SCAN+rVV10 can turn an insulating oxide or halide with moments into a metal.", "r²SCAN+rVV10 can give a metal moments that are too large, or that the real one lacks, and can choose the wrong order."], "caution": "Some of these results are doubtful; see the notes after them.", "values": {"magnetic_order": "ferromagnetic", "kind_of_order_is_decided_in_this_method": false, "net_moment_μB_per_formula_unit": 11.0, "magnetisation_T": 0.31, "site_moments_μB": {"Pu": 5.19}, "spin_polarisation_at_fermi_level_percent": 100, "whole_band_gap_of_the_insulating_spin_eV": 3.89, "with_spin_orbit": {"sizes_of_spin_moments_μB": {"Pu": 5.01}, "net_spin_moment_μB_per_formula_unit": 10.72}, "without_it_on_the_same_k_points": {"sizes_of_spin_moments_μB": {"Pu": 5.19}, "net_spin_moment_μB_per_formula_unit": 11.0}, "list_of_orders": [{"order": "parallel spins", "energy_meV_per_magnetic_atom": 0}, {"order": "spins opposed in none of the Pu–Pu pairs at 4.36 Å, all at 6.67 Å and none at 6.88 Å", "energy_meV_per_magnetic_atom": 0.7}, {"order": "spins opposed in none of the Pu–Pu pairs at 4.36 Å, none at 6.67 Å and all at 6.88 Å", "energy_meV_per_magnetic_atom": 0.9}, {"order": "spins opposed in none of the Pu–Pu pairs at 4.36 Å, all at 6.67 Å and all at 6.88 Å", "energy_meV_per_magnetic_atom": 1.5}, {"order": "spins opposed in all of the Pu–Pu pairs at 4.36 Å, all at 6.67 Å and all at 6.88 Å", "energy_meV_per_magnetic_atom": 7.7}]}, "structure": {"cell": {"a": 6.669, "b": 8.948, "c": 6.883, "beta": 91.81}, "sites": [["K", "1a", 0, 0, 0], ["Cd", "1b", 0, 0.5, 0], ["Pu", "2l", 0.5, 0.2562, 0.5], ["Br", "2m", 0.2604, 0, 0.6264], ["Br", "2n", 0.2449, 0.5, 0.6541], ["Br", "4o", 0.2485, 0.281, 0.1462]], "relaxed_in": "r²SCAN+rVV10", "starting_structure": "a calculated one from the Alexandria database"}, "ground_state": {"method": "r²SCAN+rVV10", "program": "dft", "energy_above_hull_meV_per_atom": 99}, "notes_on_the_results": {"notes": ["By their coarse meshes of k-points, the list's energies can be several meV off.", "The magnetic order is undecided, since the lowest states are too close to rank with confidence. One of them has opposed spins and no net moment, and the values are for another.", "This is the lowest state found from 16 collinear starts. The list's distances and energies, per Pu, are from rougher runs with fewer k-points, on the structure relaxed from parallel spins. With the full k-points, and relaxed only where that promised a gain, the best other state lies 0.7 meV per Pu higher. The list leaves out further states, from +7.9 up.", "The ground state's Fermi level lies about 0.1 eV above a gap of about 0.4 eV, with 1 electron between them for every 12 atoms. It is a half-metal, with its gap in the minority spin. DFT can miss strong correlation in the 5f bands of plutonium, so the real states at the Fermi level may be quite different.", "Spin–orbit coupling takes the ground state's density of states at the Fermi level from 0.52 to 0.65 per eV per atom."]}}